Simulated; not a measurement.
{"formula": "Ba2SrWO6", "space_group": "R-3", "property": "point defect", "of": {"defect": "La on Ba's site"}, "method": {"name": "r²SCAN supercell at one k-point, searched from several starting structures in PBEsol, relaxed in VASP, given its energies by single points in our DFT code, corrected for its size, and set against HSE06's band edges", "program": "VASP 6.6.1 for the supercells' structures, with our DFT code for their energies, our DFT code for the band edges and the permittivity, and pydefect 0.10.1 for the correction", "known_error": "Twenty donors' levels were 0.15 eV from measured ones on average, but the seven deeper than 0.1 eV were 0.4 off and the worst 1.4; formation energies were 0.5 eV off for Schottky and Frenkel pairs, nearly all in halides, and a like calculation of neutral oxygen vacancies was 0.8 eV off. All those tests but the oxygen vacancies' had VASP's energies for the supercells, and not our DFT code's. The cells weren't relaxed again in our DFT code, which would usually change the energies only slightly. A capture's relaxation and emission peak are more sensitive to that."}, "notes": ["Charges from +1 to −1 were calculated, in a supercell of 60 atoms whose images lie 10.4 Å apart. There, at one mean-value k-point, away from Γ, VASP relaxed ten defect structures with PBEsol, and then, with r²SCAN, the best at each charge that the defect held. A relaxation stops, often at its first step in the second functional, once it is predicted to gain under 4 meV more in the first or 8 meV in the second, and that gain is counted. One that runs out of steps may have up to 50 meV left. The size correction (after Kumagai and Oba) uses a static permittivity of 21 to 43 by axis.", "Only the nearest neighbours are listed, so longer bonds may be left out. In such a compound of W, HSE06's gap may be too wide as well as too narrow, and the levels' depths err with it. The edges' error also passes into the formation energies of charged states, and of those with a shallow or localised carrier.", "The remaining notes are on the crystal's structure and ground state.", "In a wide-gap oxide of Ti, V, Nb, Ta, Mo or W, the gap in r²SCAN is typically 0 to 15% below the measured edge of absorption, by our tests."], "caution": "Some of these results are doubtful; see the notes after them.", "structure": {"cell": {"a": 6.125, "c": 14.634}, "sites": [["Ba", "6c", 0, 0, 0.2525], ["Sr", "3a", 0, 0, 0], ["W", "3b", 0, 0, 0.5], ["O", "18f", 0.0444, 0.4612, 0.2426]], "relaxed_in": "r²SCAN", "starting_structure": "a calculated one from the Materials Project"}, "values": {"host_band_gap_eV": 4.44, "stable_charges": [1, 0], "further_charges_may_be_stable": true, "transition_levels": [{"charges": "+1/0", "above_valence_band_eV": 3.83, "below_conduction_band_eV": 0.6, "kind": "electron localised at the defect"}], "formation_energy_with_fermi_level_at_valence_band_top_eV": {"+1": -2.98, "0": 0.86}, "formation_energy_with_fermi_level_in_mid_gap_eV": -0.76, "growth_for_these_energies": {"favours_the_defect": "most", "chemical_potentials_from_elements_at_0_K_eV": {"La": -3.44, "Ba": -2.3}, "in_equilibrium_with": ["elemental W", "solid Sr₃WO₆ from the Materials Project", "solid La₂O₃ from the Materials Project", "solid BaLa₂WO₇ from the Materials Project"]}, "unpaired_electrons": {"+1": 0, "0": 1}, "capture_of_a_carrier": {"charge_before": 0, "captures": "hole", "zero_phonon_line_eV": 3.83, "relaxation_energy_eV": 0.92, "mean_phonon_energy_meV": 74, "huang_rhys_factor": 12.4, "classical_barrier_to_nonradiative_capture_eV": 2.31, "emission_peak_if_radiative_eV": 2.91, "emission_width_at_300_K_eV": 0.65}}, "ground_state": {"method": "r²SCAN", "program": "our DFT code", "energy_above_hull_meV_per_atom": 0, "magnetic_order": "none"}, "notes_on_the_results": {"notes": ["Aligned by the mean electrostatic potential, HSE06's valence-band top lies 0.72 eV below r²SCAN's, and its conduction-band bottom 0.36 eV above r²SCAN's, whose gap is 3.36 eV with the supercell's settings. These values leave out spin–orbit coupling, which narrows the ground state's gap by 0.02 eV. Unless it is said below, a deep level stays put while those edges move, so its depth changes by that edge's shift.", "The formation energies and levels are from single points in our DFT code with r²SCAN, at the same k-point, on the structures that VASP relaxed: the perfect cell's and the defect's at a charge of +1, and also as the trapped electron distorts it. The elements' energies are our DFT code's too, as the chemical potentials are. The structures, the spins, the orbitals that decide which states count and the relaxation that follows a capture are VASP's. So are r²SCAN's own gap and band edges above, and the energy by which the perfect crystal traps a carrier, which therefore compares only roughly with the energies here.", "At the level (+1/0) the electron is localised on a single W (one with 6 O neighbours). Its energy is taken from the orbital that it fills, in the distorted cell with that orbital empty, since r²SCAN would spread it out, and moves with the conduction-band bottom from r²SCAN to HSE06. It isn't known whether the defect can turn negative, since no starting structure put a second electron into the first one's distortion.", "At a charge of +1, it has 6 O at 2.44 to 2.57 Å, where Ba had 9 O at 2.70 to 3.12 Å (of which 3 O are now 3.53 to 3.57 Å away), and lies 0.3 Å off the site. At a charge of 0 the defect has the localised electron. 68% of its orbital is on one W. The W's 6 bonds to O, of 1.88 to 1.98 Å, lengthen by 0.05 Å.", "At a charge of 0 the defect can capture a hole from the valence-band top, which frees 3.83 eV. The atoms then move, by 3.3 amu^½ Å in mass-weighted distance, and give 0.92 eV to phonons, so the emission peaks at 2.91 eV. Of that relaxation, 0.36 eV is the correction for the cell's size, mostly for the ions' polarisation beyond it. The motion and its forces are only those within the cell. By the forces that set off that motion, the phonons' mean energy is 74 meV, and so the Huang–Rhys factor is 12. That makes the band 0.61 eV wide at half its height in the cold, and 0.65 eV at 300 K. The two states' parabolas cross 2.3 eV up, which is the classical barrier to capture without light. Any error in HSE06's gap passes into these energies. Stiff modes rule the phonons' mean energy, so the Huang–Rhys factor is a lower bound. The hole is taken from its band's edge, though by this method it first traps itself in this crystal, by 0.90 eV, which would lower the zero-phonon line by as much. In our tests in GaN, this method's emission peaks were 0.15 to 0.9 eV too low.", "Where La has a partly filled d or f shell, its levels are less sure, since r²SCAN misplaces such a shell. At a charge of −1 the extra electrons spread widely from each of the search's usual starting structures that settled in PBEsol, whose conduction band lies too low. So four distorted starting structures were relaxed again at a k-point where that band lies 0.07 eV higher. None gave a settled structure with those electrons localised in the gap. A DX centre isn't ruled out.", "By this method an electron also traps itself in the perfect crystal, by 0.29 eV, so no more than the rest of its depth binds it to the defect.", "O₂ is taken as no richer than at 1000 K and 1 bar, and all else is at 0 K. With the Fermi level less than 2.98 eV above the valence-band top its energy is below zero, so it would form until it had pushed the Fermi level back.", "Another form of this crystal is 1 meV per atom lower, so this one may be unstable to a distortion that this supercell can't hold."]}, "run_times": {"this_property": ["Our DFT code, r²SCAN single point (10 atoms, 4×4×4 k-mesh): 7 s on 4 vCPUs (AMD EPYC).", "Our DFT code, HSE06 single point with band energies (10 atoms, 3×3×3 k-mesh, bands at 2 k-points): 21 s on 16 vCPUs (AMD EPYC).", "Our DFT code, r²SCAN single point with band energies (10 atoms, 5×5×5 k-mesh, bands at 4 k-points): 6 s on 4 vCPUs (AMD EPYC).", "Our DFT code, r²SCAN DFPT Γ-point phonons, permittivity and Born charges with their ground state (10 atoms, 4×4×4 k-mesh, further k-points of its own for the field's response): 17 s on 16 vCPUs (AMD EPYC).", "pydefect, finite-size charge corrections, 17 runs: 2 to 4 s each on 4 vCPUs (AMD EPYC), summing to 49 s.", "Our DFT code, r²SCAN single point, 3 runs (60 atoms, 1 k-point): from 26 s to 30 s (both of those: charged cell) on 4 vCPUs (Intel Xeon), summing to 83 s.", "Our DFT code, r²SCAN single point with band energies (10 atoms, 5×5×5 k-mesh, bands at 16 k-points): 12 s on 4 vCPUs (Intel Xeon).", "Its runs, timed or not, include those on the perfect crystal, and any on an element, but not those behind its hull of competing phases."]}}